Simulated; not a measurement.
{"title": "Ag dissolved in ε-TaN", "series": ["Ag in conducting nitrides, between the sites", "Ag in conducting nitrides, on a metal's site", "Ag in conducting nitrides, on a non-metal's site", "Guests in ε-TaN, between the sites", "Guests in ε-TaN, on the N site", "Guests in ε-TaN, on the Ta site"], "method": "Plane-wave PAW DFT in our DFT code, in a neutral periodic cell of the ideal crystal, of fixed size, at 0 K, with no zero-point energy or spin–orbit coupling. The learned potentials PET-MAD-S 1.6 and PET-OMat-S 1.0 proposed starting structures, and give none of the values. r²SCAN relaxed them with quicker settings: a 2×2×2 k-mesh, a smearing of 0.2 eV, coarser grids, larger cores for a host's late metals, and plane waves that fade out around 390 eV. r²SCAN's energies are single points at those structures, on a 5×4×4 mesh (interpolated from a coarser one) with that cutoff at 510 eV and a search for lower electronic and magnetic states, and are extrapolated from a smearing of 0.1 eV to none. PBEsol, RPBE and optB86b-vdW gave single points on the coarse mesh, with spin only where r²SCAN has moments and with those structures stretched to each one's own lattice, and take r²SCAN's correction for the mesh. Tantalum has 13 valence electrons.", "definitions": "A solution energy is that of putting one guest atom in the crystal, and is positive where that costs energy. The guest comes from face-centred cubic Ag. A removed host atom goes to a reservoir at either of two limits. Each is where the host meets that pure element (body-centred cubic Ta; N₂ gas) or, if that comes first, where the other element's vacancies cost nothing. Each method has its own limits, which are named as in r²SCAN. These are outer bounds, which ignore antisites, the host's other compounds and any that the guest would form. A relaxation volume is by how much the defect would swell the crystal at a fixed shape (which the bulk modulus also assumes), from the cell's pressure. The strain energy is roughly what that swelling would take off the solution energy, and hasn't been taken off. A route's highest saddle includes the making of any vacancy, and so is its activation energy in equilibrium, along its easiest direction. Routes and sites that aren't listed aren't compared, and may be lower.", "known_errors": "These solution energies haven't been checked against measurements. Interstitials' barriers in compounds haven't been checked against measurements. In compounds, activation energies were on average 51% off the measured ones, and 9 of 10 were too high. That misses our mark for the values. In tests, a final mesh 1.6 times as dense moved 9 solution energies by 0.03 eV on average (0.9% of their size, and 0.06 eV at most). Cells of twice the size moved 15 solution energies by 0.05 eV on average (1.4% of their size, and 0.19 eV at most). VASP in our DFT code's place moved 9 solution energies by 0.01 eV on average (0.3% of their size, and 0.03 eV at most).", "doubts": ["Some of these results are doubtful; see the notes after them."], "host": {"name": "ε-TaN", "structure": "the hexagonal ε phase", "space_group": "P-62m (189)", "r²SCAN lattice constants, Å": [5.201, 5.201, 2.909], "r²SCAN bulk modulus, GPa": 324, "supercell": "270 sites, at least 14.55 Å from their images", "formation energy, eV per atom": {"r²SCAN": -1.35, "PBEsol": -1.34, "RPBE": -0.98, "optB86b-vdW": -1.34}, "r²SCAN mean Bader charges, e": {"Ta": 1.72, "N": -1.72}, "r²SCAN chemical potentials, in eV from the pure elements'": {"Ta-rich": {"Ta": 0.0, "N": -2.7}, "N-rich": {"Ta": -2.7, "N": 0.0}}}, "sites": {"on the Ta site": {"solution energy, eV": {"against pure Ta": {"r²SCAN": 4.73, "PBEsol": 4.45, "RPBE": 4.32, "optB86b-vdW": 4.45}, "Ta-rich": {"r²SCAN": 4.73, "PBEsol": 4.45, "RPBE": 4.32, "optB86b-vdW": 4.45}, "N-rich": {"r²SCAN": 2.04, "PBEsol": 1.76, "RPBE": 2.36, "optB86b-vdW": 1.77}}, "agreement": "r²SCAN, PBEsol, RPBE and optB86b-vdW put its value against pure Ta from 4.32 to 4.73 eV, a spread of 9% of r²SCAN's value.", "in r²SCAN": {"guest's nearest atoms' distances, Å": {"N": [2.19, 2.19, 2.19]}, "guest's Bader charge, e": 0.26, "guest's Bader volume, Å³": 15.7, "guest's moment, μB": 0.0, "relaxation volume, Å³": 2.0, "those distances in the perfect crystal, Å": {"N": [2.04, 2.04, 2.04]}, "guest's distance from the site, Å": 0.0, "largest move of a host atom, Å": 0.15, "strain energy of the fixed cell, eV": 0.0, "atoms around the guest (x y z from it, Å)": "N 2.19 0.00 0.00; N -1.10 -1.90 0.00; N -1.10 1.90 0.00; Ta 0.00 0.00 -2.97; Ta 0.00 0.00 2.97; N 1.58 -2.73 0.00; N 1.58 2.73 0.00; N -3.16 0.00 0.00; Ta 2.61 -1.50 -1.45; Ta -2.61 -1.51 -1.45; Ta 2.61 1.50 -1.45; Ta -2.61 1.51 -1.45; Ta -0.01 -3.02 -1.45; Ta 2.61 -1.50 1.45; Ta -2.61 -1.51 1.45; Ta 2.61 1.50 1.45; Ta -2.61 1.51 1.45; Ta -0.01 3.02 -1.45; Ta -0.01 -3.02 1.45; Ta -0.01 3.02 1.45", "each Wyckoff site's energy over the lowest, with the quicker settings, eV": [["1a", 0.0], ["2d", 0.69]]}}, "on the N site": {"solution energy, eV": {"against pure N": {"r²SCAN": 10.69, "PBEsol": 10.17, "RPBE": 9.48, "optB86b-vdW": 10.18}, "Ta-rich": {"r²SCAN": 7.99, "PBEsol": 7.48, "RPBE": 7.52, "optB86b-vdW": 7.49}, "N-rich": {"r²SCAN": 10.69, "PBEsol": 10.17, "RPBE": 9.48, "optB86b-vdW": 10.18}}, "agreement": "r²SCAN, PBEsol, RPBE and optB86b-vdW put its value against pure N from 9.48 to 10.69 eV, a spread of 11% of r²SCAN's value.", "in r²SCAN": {"guest's nearest atoms' distances, Å": {"Ta": [2.29, 2.51, 2.51, 2.51, 2.52], "N": [2.81, 2.81, 2.97, 2.97]}, "guest's Bader charge, e": -1.0, "guest's Bader volume, Å³": 17.3, "guest's moment, μB": 0.0, "relaxation volume, Å³": 16.1, "those distances in the perfect crystal, Å": {"Ta": [2.04, 2.16, 2.16, 2.16, 2.16]}, "guest's distance from the site, Å": 0.51, "largest move of a host atom, Å": 0.76, "strain energy of the fixed cell, eV": 0.09, "atoms around the guest (x y z from it, Å)": "Ta 1.15 -1.98 0.01; Ta -2.00 0.17 -1.51; Ta 0.86 1.82 -1.51; Ta -2.00 0.17 1.51; Ta 0.86 1.82 1.51; N -2.47 -1.34 0.00; N 2.40 1.46 0.00; N -0.27 0.47 -2.91; N -0.27 0.47 2.92; Ta 0.75 -1.31 -2.87; N 0.24 3.23 0.00; N -2.92 1.41 0.00; Ta 0.76 -1.31 2.87; N -0.35 -3.33 0.00; N 3.06 -1.36 0.00"}}, "added, as an interstitial": {"solution energy, eV": {"r²SCAN": 10.4, "PBEsol": 9.87, "RPBE": 9.78, "optB86b-vdW": 9.82}, "agreement": "r²SCAN, PBEsol, RPBE and optB86b-vdW put it from 9.78 to 10.40 eV, a spread of 6% of r²SCAN's value.", "in r²SCAN": {"form": "The guest is on a site of N, 0.48 Å from its centre. Empty or shared site: Ta (1.6 Å from the guest). An atom of N (2.1 Å from the guest) lies off the sites, 2.05 Å from an atom of Ta. An atom of Ta (2.3 Å from the guest) lies off the sites, 2.02 Å from an atom of N.", "guest's nearest atoms' distances, Å": {"N": [2.14, 2.74], "Ta": [2.35, 2.41, 2.5, 2.56, 2.57]}, "guest's Bader charge, e": -0.75, "guest's Bader volume, Å³": 16.1, "guest's moment, μB": 0.0, "relaxation volume, Å³": 21.2, "atoms around the guest (x y z from it, Å)": "N -0.47 -1.45 -1.49; Ta 1.03 -2.09 -0.26; Ta 0.84 1.79 1.38; Ta -2.08 0.07 1.38; Ta 0.83 1.73 -1.69; Ta -1.97 0.06 -1.64; N 2.36 1.38 -0.17; N -0.32 0.39 2.77; N -2.54 -1.44 -0.11; Ta 0.70 -1.41 2.69; N -0.26 0.42 -3.12; N 0.21 3.15 -0.17; N -2.95 1.30 -0.16; N 2.96 -1.47 -0.17", "strain energy of the fixed cell, eV": 0.15}}}, "compared": {"Ta-rich": {"lowest of these sites": {"r²SCAN": "Ta site", "PBEsol": "Ta site", "RPBE": "Ta site", "optB86b-vdW": "Ta site"}, "each route's highest saddle over the guest on its lowest site, eV": {"as an interstitial": {"r²SCAN": 8.63, "PBEsol": 8.34, "RPBE": 8.13, "optB86b-vdW": 8.2}, "by Ta vacancies": {"r²SCAN": 6.88, "PBEsol": 7.13, "RPBE": 6.07, "optB86b-vdW": 6.87}}, "lowest of these routes": {"r²SCAN": "by Ta vacancies", "PBEsol": "by Ta vacancies", "RPBE": "by Ta vacancies", "optB86b-vdW": "by Ta vacancies"}}, "N-rich": {"lowest of these sites": {"r²SCAN": "Ta site", "PBEsol": "Ta site", "RPBE": "Ta site", "optB86b-vdW": "Ta site"}, "each route's highest saddle over the guest on its lowest site, or in a pair with a vacancy where that lies lower, eV": {"as an interstitial": {"r²SCAN": 11.48, "PBEsol": 11.03, "RPBE": 10.09, "optB86b-vdW": 10.94}, "by Ta vacancies": {"r²SCAN": 4.34, "PBEsol": 4.44, "RPBE": 4.1, "optB86b-vdW": 4.26}}, "such a pair's depth under the lowest site, with its vacancy paid for and with no clusters, eV": {"on Ta sites": {"r²SCAN": 0.16, "PBEsol": 0.0, "RPBE": -0.12, "optB86b-vdW": 0.07}}, "lowest of these routes": {"r²SCAN": "by Ta vacancies", "PBEsol": "by Ta vacancies", "RPBE": "by Ta vacancies", "optB86b-vdW": "by Ta vacancies"}}}, "notes_on_the_results": {"doubts": ["The route as an interstitial has doubts, which its own record lists.", "The route by Ta vacancies has doubts, which its own record lists."]}, "run_times": ["r²SCAN relaxation of the perfect supercell, in our DFT code (270 atoms): 568 s on 16 vCPUs (AMD EPYC).", "r²SCAN single points at the full cutoff, on the fine mesh with a search for lower electronic states, and on the coarse mesh, in our DFT code, 3 runs (270 atoms): 63 to 91 s each on one H200.", "single points in PBEsol, RPBE, optB86b-vdW, in our DFT code, 3 runs (270 atoms): 1,193 to 1,904 s each on 8 vCPUs (AMD EPYC).", "relaxations of a reference crystal or molecule in each functional, in our DFT code, 8 runs (1 to 6 atoms): 5 to 84 s each on 8 vCPUs (AMD EPYC, Intel Xeon).", "a search for single sites' forms with the learned potential PET-OMat-S 1.0, which only proposes structures, 2 runs (270 atoms): 274 to 537 s each on 4 vCPUs (AMD EPYC).", "r²SCAN relaxations of one site, in our DFT code, 2 runs (270 atoms): 653 to 1,222 s each on 8 vCPUs (AMD EPYC).", "a search for forms and paths with the learned potential PET-OMat-S 1.0, which only proposes structures (271 atoms): 4,594 s on 8 vCPUs (AMD EPYC).", "a stretch of the search for the lowest path, which is many r²SCAN relaxations and elastic bands, in our DFT code, 14 runs (271 atoms): 2,743 to 10,055 s each on 16 vCPUs (AMD EPYC, Intel Xeon).", "a stretch of the search for the lowest path, which is many r²SCAN relaxations and elastic bands, in our DFT code (271 atoms): 162 s on one H100.", "r²SCAN single points at the full cutoff, on the fine mesh with a search for lower electronic states, and on the coarse mesh, in our DFT code, 5 runs (271 atoms): 76 to 172 s each on one H100.", "single points in PBEsol, RPBE, optB86b-vdW, in our DFT code (271 atoms): 82 s on one H100.", "single points in HSE06, in our DFT code (271 atoms): 234 s on one H100."]}